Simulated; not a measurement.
{"molecule": "YH(NEtMe)2", "what": "The cross section and rate for the ionisation of bis(ethylmethylamido)hydridoyttrium by electrons, with its polarisability, in the gas", "formula": "C6H17N2Y", "ligands": {"NEtMe": "ethylmethylamido"}, "about": "Each species is calculated as one molecule in vacuum, in its lowest form found. Molecules are chosen to fill series, and some have never been made.", "series": ["The ions of MH(NEtMe)2, in the gas", "The ions of Y(NEtMe)2X, in the gas", "The ions of YHX2, in the gas"], "method": {"structure": "The lowest form found of the neutral, a singlet, from starts that the learned potential OrbMol-v2 proposed. It was relaxed in ωB97X-D3(BJ), in PySCF.", "cross_section": "The binary-encounter-Bethe (BEB) model of Kim and Rudd (Phys. Rev. A 50, 3954), a formula with no fitted constant, on the binding and kinetic energies of Hartree–Fock orbitals from PySCF 2.15.1. Those are in def2-TZVP. The level with the largest share (71%) of the orbital that ωB97X-D3(BJ)'s ion lacks is moved to ωB97M-V's vertical ionisation energy, as is any that lies above that, and the others keep Hartree–Fock's energies, which are often too deep. The rates depend strongly on those levels, so they're rougher than the peak. It's the total over all the ions that a collision gives, but leaves out excitation followed by autoionisation. Orbitals of like energies are listed together. Atoms beyond Ne have that basis uncontracted, and SBKJC core potentials, after Huo and Kim (Chem. Phys. Lett. 319, 576). Ionisation from those cores is left out.", "on_G₀W₀'s_levels": "The same sum, on ωB97X-D3(BJ)'s orbitals in that basis, with their binding energies from PySCF's G₀W₀ (density-fitted, by analytic continuation), and with no level moved. Each estimates a band of the photoelectron spectrum, without spin–orbit coupling, though beyond about 20 eV a real band often breaks up into satellites. Levels that DFT puts deeper than 40 eV only keep DFT's energies, and are marked so. A level's make-up is Löwdin's, in the free atoms' orbitals.", "dipole_and_polarisability": "ωB97M-V without its VV10 term, in PySCF, with all electrons in x2c-TZVPPall and diffuse functions. The polarisability is the electronic part alone, from the dipole in small static fields."}, "checks_against_measurements": ["On 1 measured peak cross section of a transition metal's compound, BEB on Hartree–Fock's levels is off by 0.30 Å² (2.0%), but that is too few to judge. BEB on G₀W₀'s levels is off by 9.7%.", "The rates, and the cross sections away from the peak, aren't checked.", "On 23 measured first photoelectron bands of transition metals' compounds (mostly closed shells), G₀W₀ is off by a mean of 0.25 eV (2.6%) and at most 0.7 eV, which passes the limit of 5% that was set beforehand. Their deeper levels aren't checked.", "On 16 measured polarisabilities (of hydrides, halides, three metallocenes and OsO4), ωB97M-V is off by a mean of 0.31 Å³ (3.6%), which passes the limit of 6% that was set beforehand, as do its trends. It had no case like this one, so this counts as unchecked."], "vertical_ionisation_energy_eV": {"ωB97M-V": 7.67, "PBE0-D3(BJ)": 7.23, "r²SCAN-D4": 6.99, "B2GP-PLYP-D3(BJ)": 7.65}, "Hartree–Fock_orbitals_[binding_eV,kinetic_eV,electrons]": [[8.7, 39.1, 2, "moved to the ionisation energy"], [9.0, 38.4, 2], [9.5, 14.9, 2], [11.5, 42.1, 4], [13.1, 32.0, 2], [13.2, 37.6, 2], [13.3, 28.6, 2], [13.7, 31.0, 2], [14.1, 30.6, 2], [14.6, 28.3, 2], [14.8, 31.4, 2], [15.3, 26.3, 2], [15.7, 30.1, 2], [16.1, 29.3, 2], [16.7, 29.8, 4], [17.1, 25.0, 4], [21.3, 37.3, 4], [24.0, 37.4, 4], [27.2, 37.1, 4], [31.3, 45.3, 4], [35.2, 36.0, 6], [60.1, 24.3, 2], [305.7, 436.0, 12], [421.9, 601.9, 4]], "BEB_cross_section_Å²": {"8 eV": 0.0694, "10 eV": 0.774, "12 eV": 2.01, "15 eV": 4.48, "20 eV": 9.97, "30 eV": 17.9, "50 eV": 24.4, "70 eV": 25.8, "100 eV": 25.1, "200 eV": 19.8, "500 eV": 11.6, "1000 eV": 7.02}, "its_peak": {"eV": 74, "Å²": 25.8}, "BEB_rate_coefficient_for_Maxwellian_electrons_m³_per_s": {"kT = 2 eV": {"value": 1.1e-15, "with_the_methods'_highest_and_lowest_ionisation_energies": [1.1e-15, 1.4e-15]}, "kT = 3 eV": {"value": 6.9e-15, "with_the_methods'_highest_and_lowest_ionisation_energies": [6.9e-15, 8e-15]}, "kT = 5 eV": {"value": 3.9e-14, "with_the_methods'_highest_and_lowest_ionisation_energies": [3.9e-14, 4.2e-14]}, "kT = 10 eV": {"value": 1.9e-13, "with_the_methods'_highest_and_lowest_ionisation_energies": [1.9e-13, 1.9e-13]}}, "on_G₀W₀'s_levels": {"G₀W₀_levels_[binding_eV,kinetic_eV,electrons,make-up]": [[7.9, 40.1, 2, "71% N 2p"], [8.1, 39.2, 2, "62% N 2p"], [8.8, 15.8, 2, "66% H 1s"], [10.4, 43.5, 4, "48% N 2p"], [12.3, 32.2, 2, "49% C 2p, 40% H 1s"], [12.4, 38.4, 2, "63% C 2p, 20% H 1s"], [12.6, 29.3, 2, "52% C 2p, 45% H 1s"], [12.9, 31.8, 2, "59% C 2p, 32% H 1s"], [13.3, 31.3, 2, "54% C 2p, 36% H 1s"], [13.8, 30.4, 4, "58% C 2p, 31% H 1s"], [14.4, 26.8, 2, "58% C 2p, 33% H 1s"], [14.5, 30.8, 2, "57% C 2p, 21% H 1s"], [14.9, 29.6, 2, "58% C 2p, 22% H 1s"], [15.4, 30.7, 4, "54% C 2p, 20% H 1s"], [15.8, 25.3, 4, "58% C 2p, 26% H 1s"], [18.9, 38.3, 2, "32% H 1s, 29% C 2p"], [19.1, 38.1, 2, "30% C 2p, 30% H 1s"], [21.3, 38.5, 4, "38% C 2s, 32% H 1s"], [23.8, 38.1, 4, "52% C 2s, 26% H 1s"], [26.7, 46.0, 4, "34% N 2s, 31% C 2s"], [31.6, 35.8, 6, "94% Y 4p"], [53.1, 24.4, 2, "97% Y 4s", "DFT's"], [279.8, 435.5, 12, "99% C 1s", "DFT's"], [390.9, 601.4, 4, "100% N 1s", "DFT's"]], "BEB_cross_section_Å²": {"8 eV": 0.0262, "10 eV": 1.12, "12 eV": 2.72, "15 eV": 5.93, "20 eV": 12.4, "30 eV": 21.2, "50 eV": 28.1, "70 eV": 29.3, "100 eV": 28.2, "200 eV": 22.1, "500 eV": 12.8, "1000 eV": 7.72}, "its_peak": {"eV": 70, "Å²": 29.3}, "BEB_rate_coefficient_for_Maxwellian_electrons_m³_per_s": {"kT = 2 eV": 1.5e-15, "kT = 3 eV": 9e-15, "kT = 5 eV": 4.9e-14, "kT = 10 eV": 2.2e-13}, "agreement": "Its first level, at 7.86 eV, is 3% above ωB97M-V's vertical ionisation energy. Its peak is 13% above that on Hartree–Fock's levels, and its rate at kT = 3 eV is 30% above theirs."}, "in_ωB97M-V": {"dipole_moment_D": 2.05, "mean_polarisability_Å³": 21.3}, "atoms_in_ωB97X-D3(BJ)_Å": "Y 0.000 0.000 0.000; H -0.312 1.995 -0.232; C 0.312 -3.135 1.599; C 0.017 -2.052 2.628; N -0.115 -0.761 1.995; C -0.394 0.305 2.939; H 1.252 -2.920 1.062; H 0.414 -4.126 2.067; H -0.500 -3.200 0.854; H -0.908 -2.314 3.184; H 0.828 -2.037 3.388; H -0.483 1.280 2.415; H -1.346 0.153 3.487; H 0.406 0.425 3.699; C -0.692 -0.319 -3.874; C 0.434 -0.201 -2.843; N 0.379 -1.162 -1.748; C 0.641 -2.521 -2.167; H -0.612 0.471 -4.638; H -0.662 -1.290 -4.393; H -1.676 -0.228 -3.385; H 0.389 0.830 -2.420; H 1.413 -0.255 -3.363; H -0.136 -2.926 -2.844; H 1.610 -2.608 -2.702; H 0.686 -3.190 -1.294", "run_times": ["ωB97X-D3(BJ) relaxations of a neutral species, with its vibrations, and its single points in four functionals and with spin–orbit coupling, and its ions at that structure, its Hartree–Fock orbitals and its dipole in small fields, in PySCF (26 atoms): 1,396 s on 16 vCPUs (AMD EPYC).", "ωB97X-D3(BJ) single points of a neutral and its cation, with the neutral's Hartree–Fock orbitals and G0W0 levels, in PySCF (26 atoms): 196 s on 16 vCPUs (AMD EPYC)."]}